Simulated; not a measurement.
{"material": "amorphous SiO₂/largely crystalline HfO₂ with an oxide layer of 75% Dy and 25% Ca", "family": "dipole layers between amorphous silica and largely crystalline hafnia", "design": {"dopant": "Ca", "codopant": "Dy", "share": 75}, "added_cations_1e14_per_cm2": {"Ca": 1.81, "Dy": 5.44}, "method": "Learned potentials made this structure. NEP89 quenched the two films, and PET-MAD relaxed them, and then, with every mass set to 25 u, melted the middle of the stack at 5000 K, held it at 3200 K for 4.5 ps, cooled it to 1400 K in 9 ps and then to 100 K, and relaxed it. r²SCAN in our DFT code at 500 eV (PAW, Γ point, dipole correction) then relaxed it for up to 12 steps, towards 0.12 eV/Å. Atoms tagged 0 stayed where the potentials put them, and those tagged 2 moved as one body. The undoped stacks' and crystalline oxides' values were calculated beforehand in our DFT code, with the same PAW files. A threshold shift is the vacuum step of a blank, which is the same stack with a layer of HfO₂, less this stack's. The learned potential is poor for open 4f shells, so it melted Y in place of Dy, and only the DFT relaxation tells the two apart. There Dy is trivalent, with its 4f electrons held in the core, so their levels are left out of the gap.", "check_against_measurements": "This method missed its check: for six elements, differences between mean shifts were 0.32 V off, where 0.25 was allowed and predicting no change gives 0.44. That supports a large change's direction, and not its size. The other quantities are unchecked. No measured shift was compared for Ca. Measured with Dy alone, in other stacks: about −0.25 V from a 1 nm cap, of which an unknown share reached the interface (Van Elshocht et al., Journal of Vacuum Science and Technology B 27, 209, 2009).", "limits": "There is no silicon channel, gate metal or fixed charge, and the layer was put at the interface by hand. The potentials have no explicit long-range electrostatics. PET-MAD's energies favour large dipoles more than r²SCAN's do, so it probably exaggerates differences between layers. The slab's free faces can set its gap. The melt's height is fixed by an assumed volume for each oxide, which the added thickness mostly repeats.", "note": "This is one small glass. Its step scatters from glass to glass by 0.6 to 1.2 V, depending on the layer, so only the mean of many is a prediction. A state's shares are as our DFT code divides it among the atoms, and another division would give other shares.", "caution": "Some of these results are doubtful; see the notes after them.", "zero_of_the_shifts": "The blank only adds HfO₂ to HfO₂, which should shift nothing, yet its vacuum step lies 0.26 ± 0.05 V from that of the stack with no layer, for an unknown cause. So the zero of these shifts is unsure by about that much, and those from the blank were mostly more negative than the measured ones.", "threshold_shift_of_all_cells_V": {"mean": -0.595, "standard_error": 0.078, "cells": 128, "mean_from_the_stack_with_no_layer": -0.33}, "r2SCAN": {"vacuum_step_hafnia_less_silica_eV": -0.823, "slab_gap_eV": 4.273, "highest_filled_state_shares": {"Si": 0.04, "O": 0.93, "Hf": 0.0, "Dy": 0.0, "Ca": 0.02}, "lowest_empty_state_shares": {"Si": 0.12, "O": 0.63, "Hf": 0.11, "Dy": 0.11, "Ca": 0.03}, "threshold_shift_V": -1.03, "largest_force_left_eV_per_angstrom": 0.114, "dopants": {"Ca": {"effective_coordination_number": 5.3, "oxygen_bond_angstrom": 2.373, "share_of_its_oxygens_on_Si": 0.92, "share_of_its_oxygens_on_Hf": 0.17}, "Dy": {"effective_coordination_number": 5.35, "oxygen_bond_angstrom": 2.286, "share_of_its_oxygens_on_Si": 0.46, "share_of_its_oxygens_on_Hf": 0.61}}, "Si_O_Si_bridges": 39, "oxygens_on_one_Si": 18, "O_O_bonds": 0}, "structure_from_the_learned_potentials": {"cell_angstrom": [10.5, 10.5, 29.0], "elements": "Si Si Si O O O O O Si O O O O O O O O O Si O Si O O O Si O O O O O Si O Si O O Si Si O Si Si Si O O O Si O O O Si O O Si O Si Si O O O O O O O O Si O O O Si Si O Si Si Hf O O Hf Hf O Hf O O O O O O Hf O Hf O Hf Hf O O Hf Hf O O O O Hf O O Hf O O O O Hf Hf Hf O Hf O O O O O Hf O O O O O Hf O Hf Hf O Hf O O O Hf O Hf O O O O O Hf O O O Dy O Ca O Dy O O O Dy O O O O Dy O Dy Dy Ca O", "tags": "1010001100100101101101001010101101011000111101100110110100011001010110001221222122211212222212121222111211211122111121211121212211112222212111211111111111111111111", "positions_angstrom": [[6.29, 9.22, 10.586], [5.356, 6.507, 5.829], [5.575, 1.547, 9.159], [4.18, 5.397, 5.668], [1.628, 4.806, 5.596], [1.114, 8.47, 7.763], [7.187, 1.026, 14.57], [5.947, 3.244, 15.025], [8.049, 5.33, 6.041], [6.78, 2.412, 8.494], [8.484, 9.596, 15.474], [6.089, 2.103, 5.977], [2.906, 4.525, 7.892], [4.584, 0.548, 17.7], [0.042, 10.028, 5.964], [9.68, 1.128, 13.315], [7.691, 8.623, 11.098], [6.75, 5.894, 5.235], [3.193, 5.527, 9.065], [6.148, 0.136, 9.788], [1.043, 8.726, 6.171], [5.589, 8.043, 9.688], [2.514, 9.02, 5.611], [9.442, 9.755, 8.297], [1.027, 1.742, 9.381], [4.476, 9.098, 7.515], [5.449, 9.315, 11.998], [7.927, 3.803, 6.549], [1.455, 0.323, 12.332], [8.487, 1.21, 6.746], [0.401, 1.588, 12.351], [2.129, 0.557, 9.784], [0.017, 8.71, 8.921], [10.435, 1.713, 10.732], [3.513, 2.834, 5.955], [1.353, 2.804, 16.9], [9.943, 8.856, 15.498], [0.571, 7.324, 5.51], [4.574, 1.642, 6.328], [4.758, 7.742, 8.349], [5.749, 1.779, 14.371], [2.327, 2.373, 15.659], [5.026, 2.48, 10.358], [5.346, 1.986, 12.813], [0.358, 5.767, 5.949], [1.572, 3.193, 9.456], [0.609, 9.117, 10.368], [5.62, 6.753, 7.411], [9.351, 6.058, 8.475], [2.358, 5.614, 10.533], [8.894, 5.052, 9.637], [4.083, 9.208, 5.934], [4.618, 5.257, 9.889], [4.154, 8.425, 12.425], [9.804, 0.37, 7.168], [9.674, 7.398, 9.288], [4.896, 7.964, 5.21], [0.142, 5.61, 7.57], [4.504, 1.344, 7.933], [10.326, 3.036, 16.303], [4.341, 6.824, 12.035], [0.369, 1.413, 7.873], [4.37, 0.25, 5.51], [3.839, 5.499, 11.314], [9.456, 5.36, 5.214], [2.97, 8.959, 11.458], [3.315, 7.041, 8.515], [1.826, 9.998, 10.986], [5.309, 3.215, 11.771], [8.207, 6.273, 7.361], [3.06, 4.377, 6.269], [7.349, 2.369, 6.957], [6.335, 7.299, 18.152], [9.862, 5.259, 23.734], [6.365, 8.066, 23.789], [8.265, 0.19, 19.42], [1.115, 9.217, 23.358], [9.864, 0.009, 23.735], [8.112, 3.966, 23.363], [0.994, 6.654, 18.208], [1.114, 7.747, 21.968], [1.112, 5.223, 21.776], [2.862, 5.259, 23.73], [9.663, 5.711, 12.173], [4.716, 0.786, 15.119], [2.864, 1.384, 22.26], [0.474, 10.078, 15.818], [8.115, 9.216, 23.363], [6.36, 2.816, 23.79], [6.362, 1.38, 22.265], [1.113, 3.967, 23.358], [8.111, 2.496, 21.976], [7.715, 8.794, 18.65], [2.864, 6.633, 22.26], [4.57, 4.944, 19.661], [4.622, 10.472, 21.777], [2.778, 6.534, 20.157], [2.864, 8.069, 23.785], [4.619, 5.224, 21.778], [4.614, 3.967, 23.36], [2.922, 1.144, 20.212], [10.015, 4.311, 18.714], [9.609, 7.675, 18.616], [8.114, 7.746, 21.974], [8.139, 0.956, 17.597], [9.88, 6.506, 20.199], [8.113, 5.22, 21.78], [2.946, 7.719, 18.507], [9.539, 6.246, 14.0], [4.384, 7.268, 15.621], [4.616, 7.748, 21.972], [9.861, 1.381, 22.263], [10.132, 9.519, 19.217], [7.48, 6.449, 13.501], [4.266, 5.493, 14.652], [6.389, 0.77, 20.024], [8.113, 10.471, 21.78], [6.545, 5.117, 14.772], [6.363, 5.257, 23.737], [1.661, 4.333, 17.331], [0.718, 5.401, 14.908], [4.038, 8.434, 14.014], [1.112, 10.472, 21.776], [1.104, 0.452, 19.612], [9.866, 8.069, 23.786], [4.532, 0.017, 19.587], [4.617, 9.217, 23.361], [1.111, 2.496, 21.969], [1.222, 5.095, 19.601], [6.211, 6.218, 16.287], [6.294, 6.36, 20.027], [2.893, 8.213, 16.519], [6.365, 6.631, 22.264], [4.614, 2.498, 21.971], [9.863, 6.632, 22.262], [6.364, 0.007, 23.739], [2.865, 0.01, 23.728], [9.814, 1.378, 20.125], [2.861, 2.819, 23.784], [4.774, 8.571, 19.155], [10.208, 5.122, 16.791], [4.372, 6.276, 17.986], [9.864, 2.819, 23.787], [2.374, 9.617, 18.75], [9.286, 1.242, 15.557], [8.218, 6.235, 18.05], [8.269, 9.762, 13.082], [8.6, 4.998, 15.409], [7.715, 6.1, 11.269], [9.995, 8.216, 13.972], [2.835, 3.975, 19.703], [6.058, 3.796, 19.288], [2.857, 0.133, 16.384], [1.4, 1.511, 17.867], [5.668, 8.529, 16.574], [1.08, 3.007, 12.794], [3.898, 4.124, 12.192], [2.44, 4.096, 14.279], [9.901, 7.531, 16.467], [7.978, 4.694, 19.635], [6.415, 10.482, 16.515], [0.308, 4.268, 10.833], [6.479, 4.306, 11.937]]}, "structure_after_r2SCAN": {"cell_angstrom": [10.5, 10.5, 29.0], "elements": "Si Si Si O O O O O Si O O O O O O O O O Si O Si O O O Si O O O O O Si O Si O O Si Si O Si Si Si O O O Si O O O Si O O Si O Si Si O O O O O O O O Si O O O Si Si O Si Si Hf O O Hf Hf O Hf O O O O O O Hf O Hf O Hf Hf O O Hf Hf O O O O Hf O O Hf O O O O Hf Hf Hf O Hf O O O O O Hf O O O O O Hf O Hf Hf O Hf O O O Hf O Hf O O O O O Hf O O O Dy O Ca O Dy O O O Dy O O O O Dy O Dy Dy Ca O", "tags": "1010001100100101101101001010101101011000111101100110110100011001010110001221222122211212222212121222111211211122111121211121212211112222212111211111111111111111111", "positions_angstrom": [[6.261, 9.225, 10.574], [5.356, 6.507, 5.829], [5.559, 1.567, 9.158], [4.18, 5.397, 5.668], [1.628, 4.806, 5.596], [1.114, 8.47, 7.763], [6.96, 1.03, 14.527], [5.725, 3.272, 14.92], [8.049, 5.33, 6.041], [6.78, 2.412, 8.494], [8.22, 9.571, 15.404], [6.089, 2.103, 5.977], [2.906, 4.525, 7.892], [4.276, 0.538, 17.586], [0.042, 10.028, 5.964], [9.479, 1.103, 13.235], [7.672, 8.62, 11.021], [6.75, 5.894, 5.235], [3.156, 5.536, 9.067], [6.096, 0.157, 9.818], [1.043, 8.726, 6.171], [5.553, 8.037, 9.703], [2.514, 9.02, 5.611], [9.442, 9.755, 8.297], [0.97, 1.782, 9.382], [4.476, 9.098, 7.515], [5.476, 9.28, 12.033], [7.927, 3.803, 6.549], [1.332, 0.345, 12.327], [8.487, 1.21, 6.746], [0.227, 1.57, 12.316], [2.093, 0.632, 9.804], [0.017, 8.71, 8.921], [10.339, 1.701, 10.68], [3.513, 2.834, 5.955], [1.086, 2.786, 16.769], [9.688, 8.859, 15.397], [0.571, 7.324, 5.51], [4.574, 1.642, 6.328], [4.758, 7.742, 8.349], [5.53, 1.79, 14.306], [2.074, 2.329, 15.551], [4.977, 2.535, 10.305], [5.168, 1.96, 12.735], [0.358, 5.767, 5.949], [1.475, 3.25, 9.457], [0.622, 9.123, 10.353], [5.62, 6.753, 7.411], [9.351, 6.058, 8.475], [2.286, 5.658, 10.508], [8.834, 5.058, 9.61], [4.083, 9.208, 5.934], [4.565, 5.273, 9.918], [4.104, 8.471, 12.406], [9.804, 0.37, 7.168], [9.692, 7.389, 9.286], [4.896, 7.964, 5.21], [0.142, 5.61, 7.57], [4.504, 1.344, 7.933], [10.074, 3.045, 16.152], [4.259, 6.869, 12.008], [0.369, 1.413, 7.873], [4.37, 0.25, 5.51], [3.746, 5.53, 11.323], [9.456, 5.36, 5.214], [2.996, 9.085, 11.41], [3.315, 7.041, 8.515], [1.785, 10.06, 10.985], [5.156, 3.231, 11.752], [8.207, 6.273, 7.361], [3.06, 4.377, 6.269], [7.349, 2.369, 6.957], [6.028, 7.311, 18.028], [9.513, 5.28, 23.598], [6.017, 8.087, 23.654], [7.937, 0.187, 19.318], [0.767, 9.238, 23.223], [9.515, 0.03, 23.6], [7.764, 3.988, 23.228], [0.663, 6.63, 18.073], [0.765, 7.768, 21.832], [0.764, 5.244, 21.64], [2.514, 5.281, 23.594], [9.471, 5.715, 12.117], [4.479, 0.81, 15.035], [2.515, 1.405, 22.124], [0.204, 10.077, 15.746], [7.767, 9.237, 23.227], [6.012, 2.838, 23.655], [6.014, 1.401, 22.129], [0.764, 3.988, 23.222], [7.763, 2.517, 21.841], [7.382, 8.819, 18.506], [2.516, 6.655, 22.124], [4.253, 4.959, 19.524], [4.273, 10.494, 21.642], [2.436, 6.549, 20.019], [2.516, 8.091, 23.65], [4.27, 5.245, 21.642], [4.265, 3.988, 23.225], [2.571, 1.147, 20.077], [9.715, 4.313, 18.576], [9.289, 7.679, 18.476], [7.766, 7.768, 21.838], [7.862, 0.965, 17.497], [9.534, 6.518, 20.061], [7.764, 5.241, 21.644], [2.619, 7.728, 18.365], [9.312, 6.301, 13.92], [4.092, 7.223, 15.545], [4.268, 7.769, 21.836], [9.513, 1.402, 22.127], [9.792, 9.506, 19.115], [7.279, 6.517, 13.388], [3.968, 5.489, 14.529], [6.047, 0.764, 19.886], [7.764, 10.492, 21.645], [6.348, 5.136, 14.627], [6.014, 5.278, 23.601], [1.413, 4.32, 17.17], [0.477, 5.42, 14.796], [3.865, 8.472, 13.972], [0.763, 10.494, 21.64], [0.764, 0.446, 19.477], [9.518, 8.09, 23.65], [4.182, 0.016, 19.466], [4.269, 9.238, 23.225], [0.763, 2.517, 21.833], [0.9, 5.099, 19.505], [5.933, 6.223, 16.135], [5.959, 6.372, 19.901], [2.57, 8.189, 16.386], [6.016, 6.652, 22.128], [4.266, 2.519, 21.835], [9.514, 6.653, 22.126], [6.016, 0.028, 23.603], [2.516, 0.031, 23.593], [9.482, 1.384, 19.996], [2.513, 2.841, 23.648], [4.434, 8.572, 19.029], [9.972, 5.125, 16.67], [4.055, 6.286, 17.83], [9.515, 2.84, 23.652], [2.044, 9.619, 18.604], [9.029, 1.226, 15.495], [7.887, 6.268, 17.933], [8.005, 9.752, 13.051], [8.346, 5.02, 15.291], [7.558, 6.111, 11.19], [9.767, 8.267, 13.86], [2.516, 3.995, 19.582], [5.743, 3.824, 19.147], [2.581, 0.116, 16.259], [1.082, 1.501, 17.737], [5.354, 8.53, 16.471], [0.876, 3.005, 12.757], [3.743, 4.122, 12.146], [2.185, 4.097, 14.248], [9.625, 7.511, 16.326], [7.665, 4.732, 19.504], [6.133, 10.477, 16.444], [0.195, 4.288, 10.841], [6.31, 4.336, 11.995]]}, "notes_on_the_results": {"known_limit": "Where our DFT code holds a lanthanide's 4f shell in the core, it uses pslibrary's PAW files with an added f projector. That projector was set by agreement with VASP, so a repeat in VASP isn't wholly independent. "}, "run_times": ["melt and quench of 2 cells with the learned potential PET-MAD, 64 runs (163 atoms): 2,611 to 8,496 s each on 4 vCPUs (AMD EPYC, Intel Xeon).", "r²SCAN relaxation in our DFT code, 128 runs (163 atoms): 133 to 1,072 s each on 16 vCPUs (AMD EPYC, Intel Xeon).", "HSE06 single point in our DFT code, 4 runs (163 atoms): 507 to 1,267 s each on 16 vCPUs (AMD EPYC, Intel Xeon)."]}